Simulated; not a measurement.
{"material": "P4/mmm CoPt(101) on Pmmn Cu₃Al(100)", "family": "joints between two conductors", "design": {"substrate": "Cu3Al", "film": "CoPt", "fit": 1}, "method": "One abrupt interface between two stoichiometric slabs in vacuum, at 0 K, with the film strained to the substrate. Indices are on the axes of each space group's standard setting. Each crystal was relaxed beforehand in r²SCAN+rVV10 in VASP. The learned potential PET-MAD ranked its faces and endings, and with D3 chose the arrangement, and but for magnetic metals and some other magnets set the film's thinning and inner displacements and each slab's far face, which DFT holds as they are. r²SCAN+rVV10 in our DFT code (PAW, 480 eV, dipole correction) relaxed up to 6 Å on each side of the interface, and the same atoms of each slab alone, for up to three pairs of endings. The values are those of the pair with the highest work of separation less the cost of its two cuts, which is the potential's less what the bare slabs gain in DFT.", "check_against_measurements": {"summary": "The works were compared with published values for 30 pairs. The 6 pairs of solid elements, whose values rest on estimated surface energies, were 0.27 J/m² off (root mean square), but the 24 of a metal on a carbide, nitride or boride, mostly measured as liquid drops and then raised by 28% (the median by which the solid metals' calculated surface energies exceed their liquids' measured surface tensions), were 1.3 J/m² too high on average, and their differences hardly beat predicting none (1.15 against 1.26 J/m²). The work functions of 41 faces, nearly all of elements, were 0.31 eV off, and 0.11 eV too low on average. Works between other compounds, and the distance, are unchecked. About a fifth of the library was added after this comparison: most of its magnets, ordered alloys and semimetals, every crystal of over 24 atoms, and those with Pr, Nd or a noble gas.", "properties": {"work of separation": {"bar": "missed, with an error in a change of 1.18 J/m², against a bar of 0.45 and 1.44 for predicting no change", "least_change_taken_as_resolved": "1.45 J/m²"}, "contact potential": {"bar": "missed, with an error in a change of 0.41 eV, against a bar of 0.30 and 0.82 for predicting no change", "least_change_taken_as_resolved": "0.45 eV"}}}, "warnings": ["Nothing tests how far the two crystals would react in time, or whether this interface could be grown. Other faces, endings or oxygen contents can give very different values."], "substrate": {"formula": "Cu3Al", "space_group": "Pmmn", "lattice_lengths_A": [4.175, 5.096, 4.498], "face": "(100)", "cells_in_the_ending": 1, "outer_planes_before_relaxing": "Cu₃Al, Cu₃Al at 2.1 Å", "on_the_relaxed_bare_face": "each element's outermost atom lies at a depth of 0.0 Å for Al and 0.1 Å for Cu", "bare_work_function_eV": 4.93}, "film": {"formula": "CoPt", "space_group": "P4/mmm", "lattice_lengths_A": [2.672, 2.672, 3.711], "face": "(101)", "cells_in_the_ending": 1, "outer_planes_before_relaxing": "CoPt, CoPt at 2.2 Å", "on_the_relaxed_bare_face": "each element's outermost atom lies at a depth of 0.0 Å for Pt and 0.1 Å for Co", "note": "The lattice lengths are the unstrained crystal's, and the bare levels the strained film's.", "bare_work_function_eV": 5.26}, "fit": "2 cells of CoPt(101) on 1 of Cu₃Al(100), with [10-1] along [001], in 22.9 Å² and 48 atoms; the film is strained by −1.6% and −4.6% in the plane and +3.5% along its normal", "values": {"work_of_separation_J_per_m2": 3.97, "shortest_distance_across_A": 2.55, "contact_potential_eV": 0.33}, "standard_errors": {}, "definitions": {"work_of_separation_J_per_m2": "The energy to part the interface into two relaxed slabs, with the film still strained.", "shortest_distance_across_A": "The shortest distance between an atom of the substrate and one of the film.", "contact_potential_eV": "The film's work function less the substrate's, on the bare faces that join."}, "search": ["the learned potential PET-MAD, with D3's dispersion, relaxed 32 placings, and has a work of separation of 4.93 J/m² for this one", "Cu₃Al ends, before relaxing and in one cell of its face, in Cu₃Al, Cu₃Al at 2.1 Å", "CoPt ends, before relaxing and in one cell of its face, in CoPt, CoPt at 2.2 Å", "CoPt's (101) is (111) on the fcc-like axes that are often used for it", "the potential has no spin, and was given Ni in place of Co", "in the search, ferromagnetic CoPt kept its bulk's structure throughout"], "other_endings": [], "bonding": "shortest distance across 2.55 Å (Pt–Al, the film's atom first); contacts within 1.17 times their covalent radii and 0.7 Å of both atoms' shortest: Pt–Al 8.7 per nm² at 2.55 Å, Co–Cu 21.8 per nm² at 2.60–2.70 Å, Pt–Cu 17.4 per nm² at 2.61 Å, Co–Al 4.4 per nm² at 2.66 Å", "structure": {"cell_A": [[4.498, 0.0, 0.0], [0.0, 5.096, 0.0], [0.0, 0.0, 38.4]], "symbols": "Cu Cu Cu Al Cu Cu Cu Al Cu Cu Cu Al Cu Cu Cu Al Cu Cu Cu Al Cu Cu Cu Al Co Pt Co Pt Co Pt Co Pt Co Pt Co Pt Co Pt Co Pt Co Pt Co Pt Co Pt Co Pt", "substrate_atoms": 24, "positions_from_the_learned_potential_A": [[3.75, 5.09, 7.42], [1.5, 3.82, 7.42], [1.51, 1.27, 7.42], [3.76, 2.55, 7.32], [0.72, 2.55, 9.49], [2.98, 3.81, 9.49], [2.98, 1.28, 9.49], [0.73, 5.1, 9.48], [3.75, 5.1, 11.56], [1.5, 3.82, 11.56], [1.5, 1.27, 11.56], [3.74, 2.55, 11.56], [0.74, 2.54, 13.63], [2.98, 3.82, 13.63], [2.98, 1.27, 13.63], [0.73, 5.09, 13.64], [3.75, 5.09, 15.72], [1.51, 3.82, 15.71], [1.51, 1.27, 15.71], [3.74, 2.55, 15.69], [0.74, 2.54, 17.72], [2.96, 3.81, 17.77], [2.96, 1.28, 17.77], [0.76, 5.09, 17.82], [0.92, 5.09, 31.08], [3.17, 1.27, 31.08], [3.89, 5.09, 28.83], [1.64, 1.27, 28.83], [2.35, 5.09, 26.59], [0.1, 1.27, 26.59], [0.82, 5.09, 24.35], [3.06, 1.27, 24.35], [3.78, 5.09, 22.1], [1.53, 1.27, 22.1], [2.24, 5.09, 19.86], [4.49, 1.27, 19.86], [0.92, 2.54, 31.08], [3.17, 3.82, 31.08], [3.89, 2.54, 28.83], [1.64, 3.82, 28.83], [2.35, 2.54, 26.59], [0.1, 3.82, 26.59], [0.82, 2.54, 24.35], [3.06, 3.82, 24.35], [3.78, 2.54, 22.1], [1.53, 3.82, 22.1], [2.24, 2.54, 19.86], [4.49, 3.82, 19.86]], "relaxed_positions_A": [[3.75, 5.09, 7.42], [1.5, 3.82, 7.42], [1.51, 1.27, 7.42], [3.76, 2.55, 7.32], [0.72, 2.55, 9.49], [2.98, 3.81, 9.49], [2.98, 1.28, 9.49], [0.73, 5.1, 9.48], [3.75, 5.1, 11.56], [1.5, 3.82, 11.56], [1.5, 1.27, 11.56], [3.74, 2.55, 11.56], [0.75, 2.55, 13.63], [2.97, 3.82, 13.63], [2.97, 1.27, 13.63], [0.73, 5.09, 13.64], [3.75, 5.09, 15.71], [1.52, 3.83, 15.72], [1.52, 1.26, 15.72], [3.76, 2.55, 15.67], [0.75, 2.54, 17.73], [2.96, 3.81, 17.78], [2.96, 1.28, 17.78], [0.74, 5.09, 17.8], [0.82, 5.09, 31.03], [3.07, 1.27, 31.03], [3.78, 5.09, 28.79], [1.53, 1.27, 28.79], [2.25, 5.09, 26.55], [-0.0, 1.27, 26.55], [0.79, 5.09, 24.34], [3.04, 1.27, 24.33], [3.79, 5.09, 22.12], [1.53, 1.27, 22.14], [2.3, 5.09, 19.96], [4.51, 1.27, 19.89], [0.82, 2.54, 31.03], [3.07, 3.82, 31.03], [3.78, 2.54, 28.79], [1.53, 3.82, 28.79], [2.25, 2.54, 26.55], [-0.0, 3.82, 26.55], [0.8, 2.54, 24.36], [3.04, 3.82, 24.33], [3.78, 2.54, 22.13], [1.53, 3.82, 22.14], [2.29, 2.54, 19.95], [4.51, 3.81, 19.89]], "largest_force_eV_per_A": 0.039}, "run_times": ["structure search with the learned potential PET-MAD and D3 (48 atoms): 58 s on 16 vCPUs (Intel Xeon).", "r²SCAN+rVV10 relaxation of a slab in our DFT code, 3 runs (24 to 48 atoms): 23 to 523 s each on 16 vCPUs (AMD EPYC, Intel Xeon).", "r²SCAN+rVV10 single point of a slab in our DFT code, 3 runs (24 to 48 atoms): 29 to 867 s each on 16 vCPUs (Intel Xeon)."]}